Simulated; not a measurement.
{"formula": "Cr2N", "space_group": "P-31m", "property": "a structure, formation energy and energy above competing phases from up to four learned potentials", "method": {"name": "a look by learned potentials, starting from the crystal as relaxed in r²SCAN", "program": "UPET 0.3.1; MACE 0.3.16; ASE 3.30", "run_in": "the learned potential PET-OMATPES", "as_run": ["Learned potentials relaxed the crystal again, with its symmetry kept, so the structure and all values here come from their relaxations and not from DFT's. They give no moments and no gap. This is PET-OMATPES's structure."], "in_general": "Up to four learned potentials, and not DFT, relax the crystal, its elements and its likeliest competing phases: PET-MAD 1.6 and PET-OMATPES, which learned r²SCAN, and PET-OMat and MACE-MPA-0, which learned PBE. The first that suits it gives the values. None has dispersion or tells magnetic orders apart. For nine in ten dense, nonmagnetic crystals, volume was within 1% of r²SCAN's, and energy above competing phases within 25 meV per atom. ASE relaxes each structure, and our own scripts compare their energies. A gas is taken as a solid, with a fixed correction to r²SCAN's gas in the potentials that learned that functional.", "caveats": ["In our tests against r²SCAN, PET-OMATPES's formation energies were typically 0.2 eV too low for each Cr (with a scatter of 0.15)."]}, "notes": ["potential | learned from | space group | volume (Å³ per atom) | formation energy (eV per atom) | height above the lowest mixture (meV per atom) | height above the formula's lowest other listed structure (meV per atom)", "In our tests against r²SCAN, PET-OMATPES's formation energies were typically 0.2 eV too low for each Cr (with a scatter of 0.15).", "Fixed settings of the potentials' relaxations of a crystal and its competing phases, unless a run says otherwise: BFGS moves the atoms and the cell together, in steps of up to 0.15 Å, until the forces are under 0.003 eV/Å or ten energies in a row lie within 0.04 meV per atom. It stops after 300 steps, or fewer in a cell of over 20 atoms, and has then settled only if its energy moved by under 2 meV per atom in the last fifth of those steps."], "values": {"volume_in_a_learned_potential_at_its_own_relaxed_structure_in_Å³_per_atom": 9.5, "formation_energy_in_a_learned_potential_at_its_own_relaxed_structures_in_eV_per_atom": -0.428, "energy_above_competing_phases_in_a_learned_potential_at_its_own_relaxed_structures_in_meV_per_atom": 131}, "structure": {"cell": {"a": 4.852, "c": 4.534}, "sites": [["Cr", "6k", 0.3353, 0, 0.2454], ["N", "1a", 0, 0, 0], ["N", "2d", "1/3", "2/3", 0.5]], "relaxed_in": "r²SCAN", "starting_structure": "a measured one from the Crystallography Open Database"}, "notes_on_the_results": {"notes": ["Learned potentials relaxed the crystal again, with its symmetry kept, so the structure and all values here come from their relaxations and not from DFT's. They give no moments and no gap. This is PET-OMATPES's structure.", "Relaxed Cr₂N: space group P-31m, 9 atoms in the primitive cell, 9.50 Å³ per atom, 6.88 g/cm³", "{\"group\": \"P-31m\", \"cell\": {\"a\": 4.741, \"c\": 4.392}, \"sites\": [[\"Cr\", \"6k\", 0.3267, 0, 0.2518], [\"N\", \"1a\", 0, 0, 0], [\"N\", \"2d\", \"1/3\", \"2/3\", 0.5]]}", "Neighbours: Cr has 3 N (1 at 1.90 and 2 at 1.93 Å) and 12 Cr at 2.67 to 2.76 Å. N1 has 6 Cr at 1.90 Å [NCr₆ octahedron]. N2 has 6 Cr at 1.93 Å [NCr₆ octahedron].", "PET-OMATPES | r²SCAN | P-31m | 9.50 | −0.428 | 131 | 33", "PET-OMat | PBE | P-31m | 9.61 | −0.404 | −52 | 0", "MACE-MPA-0 | PBE | P-31m | 9.35 | −0.385 | −91 | 28", "Each potential's energies are on its own scale. It relaxed the elements too, and the listed phases that were likeliest to compete: 2 compounds of other formulas and 3 other structures of this formula. In PET-OMATPES the energy above these competing phases is 131 meV per atom, which is the height above the mixture.", "PET-MAD is left out, since it learned from calculations without spin. Given the above, the following numbers count as no result, and can be far off. PET-MAD gave a volume of 9.43 Å³ per atom, a formation energy of −0.424 eV per atom, a height of 10 meV per atom above the lowest mixture and a height of 66 meV per atom above the formula's lowest other listed structure.", "In PET-OMATPES, the lowest mixture is 67% CrN (from the Materials Project, space group Fm-3m) and 33% elemental Cr (space group Im-3m), by atoms. In PET-OMat, MACE-MPA-0 and PET-MAD, it is 67% CrN (structure by analogy, space group P6_3mc, relaxed from P6_3/mmc) and 33% elemental Cr (space group Im-3m), by atoms. In PET-OMATPES and PET-MAD, the formula's lowest other listed structure is Cr₂N (from our own calculations, space group P6_3/mmc). In PET-OMat and MACE-MPA-0, it is Cr₂N (structure by analogy, space group Pbcn).", "Relaxing the crystal took 16 steps in PET-OMATPES (from PET-OMat's result), 12 steps in PET-OMat and 13 steps in MACE-MPA-0."]}, "run_times": {"this_calculation": ["The learned potentials MACE-MPA-0, PET-MAD, PET-OMat and PET-OMATPES, relaxation in each, 9 runs: from 19 s (9 atoms) to 44 s (16 atoms) on 4 vCPUs, summing to 3.7 min."]}}